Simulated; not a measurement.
{"material": "amorphous Hf₂Ta₂O₉ on 4H-SiC", "family": "amorphous insulators on GaN and silicon carbide", "design": {"channel": "4H-SiC", "host": "Hf", "guest": "Ta", "share": 0.5, "nitrogen": 0}, "what": "one periodic stack of amorphous Hf₂Ta₂O₉ and 4H-SiC(0001), with two interfaces", "formula": "Hf14Ta14C120H24O75Si120", "method": "Quenched from the melt with the learned potential PET-MAD, and partly relaxed in r²SCAN with the channel's inner planes held. The barriers use this stack's line-up, HSE06 edges for the channel, and dielectric-dependent PBE0 edges for the vibrating glass. The channel is two mirrored halves, whose backs are capped with hydrogen and face each other across a gap.", "check_against_measurements": {"summary": "Barriers for holes were compared with 18 photoemission values from three groups, mostly of simple oxides on GaN. A change of insulator within one group's values was 0.63 eV off, against 1.03 eV for predicting no change, but among the metal oxides alone it was hardly better than predicting no change. Barriers for electrons failed the same check (1.6 eV off, no better than no change), and oxynitrides, the interface's own dipole and the other properties are unchecked.", "properties": {"barrier for holes": {"bar": "missed, with an error in a change of 0.63 eV, where 0.5 was allowed and predicting no change gives 1.03", "least_change_taken_as_resolved": "0.65 eV"}}, "failed": {"barrier for electrons": "an error in a change of 1.63 eV, against a bar of 0.50 and 1.60 for predicting no change"}}, "caveats": ["The hybrid's gaps of these glasses can miss those of real films by about 2 eV either way. Silica's is 9.9 eV against a measured 8.9 (Afanas'ev and Stesmans, 2000), and MgO's barriers on GaN are 2.3 eV for holes and 0.1 for electrons, against a measured 1.2 and 2.8 (Supardan and colleagues, 2019)."], "caution": "Some of these results are doubtful; see the notes after them.", "against_photoemission": "This very pair wasn't compared. In the check's Al₂Hf₂O₇ on 4H-SiC, the insulator's conduction edge over the channel's valence edge is 0.24 eV below one group's measured value, and the barrier for holes is 1.01 eV above one group's measured value. In the check's HfO₂ on 4H-SiC, the insulator's conduction edge over the channel's valence edge is 0.23 eV above one group's measured value, and the barrier for holes is 0.57 eV above one group's measured value. This design may miss by another amount.", "quench_ps": 13.8, "barriers_ev": {"electrons": 0.342, "holes": 2.398}, "r2scan_gap_at_one_k_point_ev": 1.868, "largest_force_left_ev_angstrom": 0.265, "structure_from_learned_potential": {"lattice_angstrom": [[9.228, 5.328, 0.0], [-9.228, 5.328, 0.0], [0.0, 0.0, 44.079]], "sites_fractional": [["Si", 0.997, 0.4947, 0.622], ["Si", 0.1695, 0.8363, 0.6225], ["Si", 0.999, 0.9974, 0.622], ["Si", 0.166, 0.3346, 0.6215], ["Si", 0.3373, 0.6666, 0.6227], ["Si", 0.3375, 0.166, 0.6223], ["Si", 0.4973, 0.4975, 0.6226], ["Si", 0.6667, 0.8333, 0.6213], ["Si", 0.5005, 0.9977, 0.6214], ["Si", 0.6669, 0.3344, 0.6202], ["Si", 0.8358, 0.6667, 0.6205], ["Si", 0.8351, 0.1654, 0.6219], ["C", 0.1673, 0.6657, 0.6097], ["C", 0.3352, 0.9991, 0.6072], ["C", 0.1679, 0.1668, 0.609], ["C", 0.3329, 0.4999, 0.6074], ["C", 0.4999, 0.8323, 0.607], ["C", 0.5, 0.3337, 0.6073], ["C", 0.6666, 0.6651, 0.6084], ["C", 0.8337, 0.9989, 0.6074], ["C", 0.6671, 0.1656, 0.6081], ["C", 0.8349, 0.5002, 0.6066], ["C", 0.0021, 0.8331, 0.6071], ["C", 0.9999, 0.332, 0.6069], ["Si", 0.1668, 0.6665, 0.5655], ["Si", 0.3336, 0.9997, 0.5646], ["Si", 0.1669, 0.1668, 0.5652], ["Si", 0.3331, 0.5, 0.5647], ["Si", 0.4996, 0.833, 0.5645], ["Si", 0.4996, 0.3335, 0.5646], ["Si", 0.6664, 0.6662, 0.5649], ["Si", 0.8334, 0.9999, 0.5647], ["Si", 0.6665, 0.1662, 0.5648], ["Si", 0.8339, 0.5002, 0.5642], ["Si", 0.0005, 0.8333, 0.5645], ["Si", 0.0, 0.3332, 0.5645], ["C", 0.1667, 0.5, 0.5504], ["C", 0.3333, 0.8333, 0.5504], ["C", 0.1667, 1.0, 0.5504], ["C", 0.3333, 0.3333, 0.5504], ["C", 0.5, 0.6667, 0.5504], ["C", 0.5, 0.1667, 0.5504], ["C", 0.6667, 0.5, 0.5504], ["C", 0.8333, 0.8333, 0.5504], ["C", 0.6667, 1.0, 0.5504], ["C", 0.8333, 0.3333, 0.5504], ["C", 0.0, 0.6667, 0.5504], ["C", 0.0, 0.1667, 0.5504], ["Si", 0.1667, 0.5, 0.5075], ["Si", 0.3333, 0.8333, 0.5075], ["Si", 0.1667, 1.0, 0.5075], ["Si", 0.3333, 0.3333, 0.5075], ["Si", 0.5, 0.6667, 0.5075], ["Si", 0.5, 0.1667, 0.5075], ["Si", 0.6667, 0.5, 0.5075], ["Si", 0.8333, 0.8333, 0.5075], ["Si", 0.6667, 1.0, 0.5075], ["Si", 0.8333, 0.3333, 0.5075], ["Si", 0.0, 0.6667, 0.5075], ["Si", 0.0, 0.1667, 0.5075], ["C", 0.1667, 0.6667, 0.4932], ["C", 0.3333, 0.0, 0.4932], ["C", 0.1667, 0.1667, 0.4932], ["C", 0.3333, 0.5, 0.4932], ["C", 0.5, 0.8333, 0.4932], ["C", 0.5, 0.3333, 0.4932], ["C", 0.6667, 0.6667, 0.4932], ["C", 0.8333, 0.0, 0.4932], ["C", 0.6667, 0.1667, 0.4932], ["C", 0.8333, 0.5, 0.4932], ["C", 0.0, 0.8333, 0.4932], ["C", 0.0, 0.3333, 0.4932], ["Si", 0.1667, 0.6667, 0.4503], ["Si", 0.3333, 0.0, 0.4503], ["Si", 0.1667, 0.1667, 0.4503], ["Si", 0.3333, 0.5, 0.4503], ["Si", 0.5, 0.8333, 0.4503], ["Si", 0.5, 0.3333, 0.4503], ["Si", 0.6667, 0.6667, 0.4503], ["Si", 0.8333, 0.0, 0.4503], ["Si", 0.6667, 0.1667, 0.4503], ["Si", 0.8333, 0.5, 0.4503], ["Si", 0.0, 0.8333, 0.4503], ["Si", 0.0, 0.3333, 0.4503], ["C", 1.0, 0.5, 0.4362], ["C", 0.1667, 0.8333, 0.4362], ["C", 0.0, 0.0, 0.4362], ["C", 0.1667, 0.3333, 0.4362], ["C", 0.3333, 0.6667, 0.4362], ["C", 0.3333, 0.1667, 0.4362], ["C", 0.5, 0.5, 0.4362], ["C", 0.6667, 0.8333, 0.4362], ["C", 0.5, 1.0, 0.4362], ["C", 0.6667, 0.3333, 0.4362], ["C", 0.8333, 0.6667, 0.4362], ["C", 0.8333, 0.1667, 0.4362], ["Si", 1.0, 0.5, 0.3932], ["Si", 0.1667, 0.8333, 0.3932], ["Si", 0.0, 0.0, 0.3932], ["Si", 0.1667, 0.3333, 0.3932], ["Si", 0.3333, 0.6667, 0.3932], ["Si", 0.3333, 0.1667, 0.3932], ["Si", 0.5, 0.5, 0.3932], ["Si", 0.6667, 0.8333, 0.3932], ["Si", 0.5, 1.0, 0.3932], ["Si", 0.6667, 0.3333, 0.3932], ["Si", 0.8333, 0.6667, 0.3932], ["Si", 0.8333, 0.1667, 0.3932], ["C", 0.1667, 0.6667, 0.3789], ["C", 0.3333, 0.0, 0.3789], ["C", 0.1667, 0.1667, 0.3789], ["C", 0.3333, 0.5, 0.3789], ["C", 0.5, 0.8333, 0.3789], ["C", 0.5, 0.3333, 0.3789], ["C", 0.6667, 0.6667, 0.3789], ["C", 0.8333, 0.0, 0.3789], ["C", 0.6667, 0.1667, 0.3789], ["C", 0.8333, 0.5, 0.3789], ["C", 0.0, 0.8333, 0.3789], ["C", 0.0, 0.3333, 0.3789], ["H", 0.1667, 0.6667, 0.3546], ["H", 0.3333, 0.0, 0.3546], ["H", 0.1667, 0.1667, 0.3546], ["H", 0.3333, 0.5, 0.3546], ["H", 0.5, 0.8333, 0.3546], ["H", 0.5, 0.3333, 0.3546], ["H", 0.6667, 0.6667, 0.3546], ["H", 0.8333, 0.0, 0.3546], ["H", 0.6667, 0.1667, 0.3546], ["H", 0.8333, 0.5, 0.3546], ["H", 0.0, 0.8333, 0.3546], ["H", 0.0, 0.3333, 0.3546], ["Si", 0.0022, 0.5059, 0.0001], ["Si", 0.1671, 0.834, 1.0], ["Si", 0.0033, 0.9989, 0.9986], ["Si", 0.1715, 0.333, 0.9975], ["Si", 0.3325, 0.6664, 0.0011], ["Si", 0.3362, 0.1681, 0.0007], ["Si", 0.5015, 0.5017, 0.0007], ["Si", 0.6672, 0.8401, 0.9984], ["Si", 0.5001, 0.0039, 0.0002], ["Si", 0.67, 0.3381, 1.0], ["Si", 0.832, 0.6696, 0.999], ["Si", 0.8339, 0.1726, 0.9984], ["C", 0.1669, 0.6689, 0.015], ["C", 0.3329, 0.0003, 0.0145], ["C", 0.1672, 0.1667, 0.0138], ["C", 0.3339, 0.499, 0.0141], ["C", 0.5004, 0.8358, 0.0141], ["C", 0.5034, 0.3361, 0.0146], ["C", 0.6672, 0.6718, 0.0134], ["C", 0.8368, 0.0053, 0.0123], ["C", 0.669, 0.1711, 0.0142], ["C", 0.8348, 0.5045, 0.0142], ["C", 0.9993, 0.8327, 0.0139], ["C", 0.0035, 0.3365, 0.0122], ["Si", 0.1664, 0.6671, 0.0573], ["Si", 0.333, 0.9997, 0.0571], ["Si", 0.1663, 0.1666, 0.0566], ["Si", 0.3331, 0.4992, 0.0569], ["Si", 0.5003, 0.8338, 0.0569], ["Si", 0.5008, 0.3337, 0.0572], ["Si", 0.6669, 0.668, 0.0567], ["Si", 0.8341, 0.0013, 0.0562], ["Si", 0.6673, 0.1676, 0.057], ["Si", 0.8336, 0.5011, 0.057], ["Si", 0.9997, 0.833, 0.0568], ["Si", 0.0008, 0.3335, 0.0562], ["C", 0.1667, 0.5, 0.0713], ["C", 0.3333, 0.8333, 0.0713], ["C", 0.1667, 1.0, 0.0713], ["C", 0.3333, 0.3333, 0.0713], ["C", 0.5, 0.6667, 0.0713], ["C", 0.5, 0.1667, 0.0713], ["C", 0.6667, 0.5, 0.0713], ["C", 0.8333, 0.8333, 0.0713], ["C", 0.6667, 1.0, 0.0713], ["C", 0.8333, 0.3333, 0.0713], ["C", 0.0, 0.6667, 0.0713], ["C", 0.0, 0.1667, 0.0713], ["Si", 0.1667, 0.5, 0.1142], ["Si", 0.3333, 0.8333, 0.1142], ["Si", 0.1667, 1.0, 0.1142], ["Si", 0.3333, 0.3333, 0.1142], ["Si", 0.5, 0.6667, 0.1142], ["Si", 0.5, 0.1667, 0.1142], ["Si", 0.6667, 0.5, 0.1142], ["Si", 0.8333, 0.8333, 0.1142], ["Si", 0.6667, 1.0, 0.1142], ["Si", 0.8333, 0.3333, 0.1142], ["Si", 0.0, 0.6667, 0.1142], ["Si", 0.0, 0.1667, 0.1142], ["C", 0.1667, 0.6667, 0.1286], ["C", 0.3333, 0.0, 0.1286], ["C", 0.1667, 0.1667, 0.1286], ["C", 0.3333, 0.5, 0.1286], ["C", 0.5, 0.8333, 0.1286], ["C", 0.5, 0.3333, 0.1286], ["C", 0.6667, 0.6667, 0.1286], ["C", 0.8333, 0.0, 0.1286], ["C", 0.6667, 0.1667, 0.1286], ["C", 0.8333, 0.5, 0.1286], ["C", 0.0, 0.8333, 0.1286], ["C", 0.0, 0.3333, 0.1286], ["Si", 0.1667, 0.6667, 0.1714], ["Si", 0.3333, 0.0, 0.1714], ["Si", 0.1667, 0.1667, 0.1714], ["Si", 0.3333, 0.5, 0.1714], ["Si", 0.5, 0.8333, 0.1714], ["Si", 0.5, 0.3333, 0.1714], ["Si", 0.6667, 0.6667, 0.1714], ["Si", 0.8333, 0.0, 0.1714], ["Si", 0.6667, 0.1667, 0.1714], ["Si", 0.8333, 0.5, 0.1714], ["Si", 0.0, 0.8333, 0.1714], ["Si", 0.0, 0.3333, 0.1714], ["C", 1.0, 0.5, 0.1855], ["C", 0.1667, 0.8333, 0.1855], ["C", 0.0, 0.0, 0.1855], ["C", 0.1667, 0.3333, 0.1855], ["C", 0.3333, 0.6667, 0.1855], ["C", 0.3333, 0.1667, 0.1855], ["C", 0.5, 0.5, 0.1855], ["C", 0.6667, 0.8333, 0.1855], ["C", 0.5, 1.0, 0.1855], ["C", 0.6667, 0.3333, 0.1855], ["C", 0.8333, 0.6667, 0.1855], ["C", 0.8333, 0.1667, 0.1855], ["Si", 1.0, 0.5, 0.2285], ["Si", 0.1667, 0.8333, 0.2285], ["Si", 0.0, 0.0, 0.2285], ["Si", 0.1667, 0.3333, 0.2285], ["Si", 0.3333, 0.6667, 0.2285], ["Si", 0.3333, 0.1667, 0.2285], ["Si", 0.5, 0.5, 0.2285], ["Si", 0.6667, 0.8333, 0.2285], ["Si", 0.5, 1.0, 0.2285], ["Si", 0.6667, 0.3333, 0.2285], ["Si", 0.8333, 0.6667, 0.2285], ["Si", 0.8333, 0.1667, 0.2285], ["C", 0.1667, 0.6667, 0.2428], ["C", 0.3333, 0.0, 0.2428], ["C", 0.1667, 0.1667, 0.2428], ["C", 0.3333, 0.5, 0.2428], ["C", 0.5, 0.8333, 0.2428], ["C", 0.5, 0.3333, 0.2428], ["C", 0.6667, 0.6667, 0.2428], ["C", 0.8333, 0.0, 0.2428], ["C", 0.6667, 0.1667, 0.2428], ["C", 0.8333, 0.5, 0.2428], ["C", 0.0, 0.8333, 0.2428], ["C", 0.0, 0.3333, 0.2428], ["H", 0.1667, 0.6667, 0.2671], ["H", 0.3333, 0.0, 0.2671], ["H", 0.1667, 0.1667, 0.2671], ["H", 0.3333, 0.5, 0.2671], ["H", 0.5, 0.8333, 0.2671], ["H", 0.5, 0.3333, 0.2671], ["H", 0.6667, 0.6667, 0.2671], ["H", 0.8333, 0.0, 0.2671], ["H", 0.6667, 0.1667, 0.2671], ["H", 0.8333, 0.5, 0.2671], ["H", 0.0, 0.8333, 0.2671], ["H", 0.0, 0.3333, 0.2671], ["Hf", 0.4858, 0.4253, 0.868], ["O", 0.991, 0.978, 0.6586], ["O", 0.7938, 0.4869, 0.913], ["Ta", 0.4914, 0.739, 0.8874], ["O", 0.5749, 0.294, 0.865], ["Hf", 0.013, 0.848, 0.6877], ["O", 0.5976, 0.6196, 0.9032], ["O", 0.1603, 0.8248, 0.9626], ["O", 0.4683, 0.6679, 0.715], ["O", 0.469, 0.9354, 0.7663], ["O", 0.6904, 0.3596, 0.9623], ["O", 0.0381, 0.9504, 0.8368], ["O", 0.9815, 0.1524, 0.7205], ["O", 0.0302, 0.4303, 0.9141], ["Ta", 0.8418, 0.9677, 0.7379], ["O", 0.977, 0.6407, 0.818], ["O", 0.8508, 0.8299, 0.7163], ["O", 0.9186, 0.8612, 0.9], ["O", 0.9893, 0.6534, 0.7048], ["O", 0.7595, 0.8874, 0.8377], ["O", 0.4862, 0.5748, 0.7786], ["Ta", 0.5204, 0.8408, 0.6879], ["O", 0.6779, 0.3537, 0.657], ["O", 0.2856, 0.5818, 0.8979], ["O", 0.1782, 0.0103, 0.7121], ["O", 0.6324, 0.0692, 0.8322], ["Hf", 0.6328, 0.9894, 0.9342], ["Ta", 0.7929, 0.5185, 0.8033], ["Ta", 0.6282, 0.0142, 0.7908], ["O", 0.9746, 0.4712, 0.6591], ["Hf", 0.6743, 0.3108, 0.7428], ["O", 0.4767, 0.4909, 0.6593], ["Ta", 0.0689, 0.8904, 0.9288], ["O", 0.9075, 0.3423, 0.8625], ["O", 0.4318, 0.8267, 0.9192], ["Hf", 0.0647, 0.6012, 0.7431], ["O", 0.8442, 0.3548, 0.7106], ["Hf", 0.1974, 0.6523, 0.9305], ["O", 0.6746, 0.9077, 0.8941], ["Hf", 0.4322, 0.7267, 0.7583], ["O", 0.6588, 0.5389, 0.8319], ["O", 0.3577, 0.6704, 0.6603], ["Hf", 0.0449, 0.8384, 0.7983], ["O", 0.3452, 0.1752, 0.9644], ["Hf", 0.9858, 0.3086, 0.6895], ["O", 0.5954, 0.3899, 0.7758], ["Ta", 0.2921, 0.7203, 0.8246], ["Ta", 0.6564, 0.5308, 0.9332], ["O", 0.2003, 0.0655, 0.9126], ["O", 0.814, 0.6647, 0.961], ["O", 0.8157, 0.7191, 0.7912], ["O", 0.7323, 0.1779, 0.7683], ["Hf", 0.6394, 0.707, 0.8146], ["Ta", 0.7099, 0.2371, 0.8583], ["O", 0.1609, 0.3502, 0.6594], ["Ta", 0.8413, 0.3584, 0.933], ["O", 0.0927, 0.7823, 0.7589], ["O", 0.819, 0.1853, 0.9602], ["Hf", 0.366, 0.0346, 0.6912], ["Ta", 0.185, 0.1665, 0.7424], ["O", 0.2912, 0.3089, 0.7125], ["O", 0.2341, 0.8504, 0.815], ["O", 0.1744, 0.8549, 0.6599], ["O", 0.51, 0.0172, 0.9637], ["O", 0.1794, 0.5311, 0.8392], ["O", 0.0108, 0.0071, 0.7644], ["O", 0.3548, 0.1583, 0.6585], ["O", 0.8738, 0.4859, 0.7643], ["O", 0.0006, 0.1612, 0.8717], ["O", 0.6517, 0.8365, 0.658], ["O", 0.3328, 0.1713, 0.7662], ["O", 0.4993, 0.3559, 0.9143], ["O", 0.9979, 0.5106, 0.9625], ["O", 0.3713, 0.8537, 0.7091], ["O", 0.0124, 0.9796, 0.9618], ["O", 0.8479, 0.6649, 0.6586], ["O", 0.3753, 0.3354, 0.8267], ["O", 0.6761, 0.9544, 0.7155], ["Ta", 0.9189, 0.9661, 0.8649], ["O", 0.7503, 0.3439, 0.8204], ["O", 0.1109, 0.7578, 0.9089], ["Ta", 0.8117, 0.493, 0.6848], ["O", 0.2184, 0.3239, 0.7696], ["O", 0.4955, 0.9834, 0.6596], ["O", 0.5191, 0.1664, 0.7177], ["Hf", 0.1145, 0.3919, 0.8751], ["Ta", 0.4026, 0.3648, 0.7864], ["O", 0.8493, 0.1711, 0.6586], ["O", 0.2818, 0.3444, 0.8862], ["O", 0.4924, 0.6199, 0.8518], ["Hf", 0.3325, 0.4852, 0.6894], ["O", 0.7169, 0.1917, 0.9066], ["O", 0.4018, 0.8099, 0.8589], ["O", 0.4836, 0.7799, 0.8057], ["O", 0.1863, 0.3245, 0.9604], ["O", 0.3132, 0.6514, 0.965], ["Hf", 0.2951, 0.2653, 0.9313], ["O", 0.2362, 0.6348, 0.7726], ["O", 0.6701, 0.8624, 0.9616], ["O", 0.7054, 0.8958, 0.7736], ["O", 0.1501, 0.4868, 0.7119], ["O", 0.5091, 0.4965, 0.9632], ["O", 0.6842, 0.4712, 0.7146]]}, "structure_after_r2scan": {"lattice_angstrom": [[9.228, 5.328, 0.0], [-9.228, 5.328, 0.0], [0.0, 0.0, 44.079]], "sites_fractional": [["Si", 0.9935, 0.4928, 0.6225], ["Si", 0.1665, 0.8349, 0.6232], ["Si", 0.9966, 0.996, 0.6222], ["Si", 0.1642, 0.334, 0.6218], ["Si", 0.3344, 0.6656, 0.6225], ["Si", 0.3353, 0.1651, 0.6229], ["Si", 0.4946, 0.4966, 0.6231], ["Si", 0.6655, 0.8325, 0.6208], ["Si", 0.4973, 0.9967, 0.6214], ["Si", 0.6639, 0.3327, 0.6205], ["Si", 0.832, 0.6642, 0.6212], ["Si", 0.8335, 0.1642, 0.622], ["C", 0.1644, 0.6645, 0.6102], ["C", 0.3323, 0.998, 0.6076], ["C", 0.166, 0.1658, 0.6094], ["C", 0.331, 0.4991, 0.6076], ["C", 0.4982, 0.8319, 0.6071], ["C", 0.4976, 0.3328, 0.6076], ["C", 0.6643, 0.6639, 0.6085], ["C", 0.8322, 0.9982, 0.6074], ["C", 0.6649, 0.1644, 0.6085], ["C", 0.8321, 0.4987, 0.6069], ["C", 0.9993, 0.831, 0.6077], ["C", 0.9983, 0.3313, 0.6071], ["Si", 0.1661, 0.6662, 0.5656], ["Si", 0.333, 0.9995, 0.5648], ["Si", 0.1666, 0.1666, 0.5654], ["Si", 0.3328, 0.4998, 0.5648], ["Si", 0.4993, 0.833, 0.5645], ["Si", 0.4992, 0.3334, 0.5648], ["Si", 0.6661, 0.6658, 0.565], ["Si", 0.8333, 0.9998, 0.5646], ["Si", 0.6662, 0.166, 0.5649], ["Si", 0.8334, 0.5, 0.5644], ["Si", 0.0, 0.8328, 0.5648], ["Si", 0.9998, 0.3331, 0.5646], ["C", 0.1667, 0.5, 0.5504], ["C", 0.3333, 0.8333, 0.5504], ["C", 0.1667, 1.0, 0.5504], ["C", 0.3333, 0.3333, 0.5504], ["C", 0.5, 0.6667, 0.5504], ["C", 0.5, 0.1667, 0.5504], ["C", 0.6667, 0.5, 0.5504], ["C", 0.8333, 0.8333, 0.5504], ["C", 0.6667, 1.0, 0.5504], ["C", 0.8333, 0.3333, 0.5504], ["C", 0.0, 0.6667, 0.5504], ["C", 0.0, 0.1667, 0.5504], ["Si", 0.1667, 0.5, 0.5075], ["Si", 0.3333, 0.8333, 0.5075], ["Si", 0.1667, 1.0, 0.5075], ["Si", 0.3333, 0.3333, 0.5075], ["Si", 0.5, 0.6667, 0.5075], ["Si", 0.5, 0.1667, 0.5075], ["Si", 0.6667, 0.5, 0.5075], ["Si", 0.8333, 0.8333, 0.5075], ["Si", 0.6667, 1.0, 0.5075], ["Si", 0.8333, 0.3333, 0.5075], ["Si", 0.0, 0.6667, 0.5075], ["Si", 0.0, 0.1667, 0.5075], ["C", 0.1667, 0.6667, 0.4932], ["C", 0.3333, 0.0, 0.4932], ["C", 0.1667, 0.1667, 0.4932], ["C", 0.3333, 0.5, 0.4932], ["C", 0.5, 0.8333, 0.4932], ["C", 0.5, 0.3333, 0.4932], ["C", 0.6667, 0.6667, 0.4932], ["C", 0.8333, 0.0, 0.4932], ["C", 0.6667, 0.1667, 0.4932], ["C", 0.8333, 0.5, 0.4932], ["C", 0.0, 0.8333, 0.4932], ["C", 0.0, 0.3333, 0.4932], ["Si", 0.1667, 0.6667, 0.4503], ["Si", 0.3333, 0.0, 0.4503], ["Si", 0.1667, 0.1667, 0.4503], ["Si", 0.3333, 0.5, 0.4503], ["Si", 0.5, 0.8333, 0.4503], ["Si", 0.5, 0.3333, 0.4503], ["Si", 0.6667, 0.6667, 0.4503], ["Si", 0.8333, 0.0, 0.4503], ["Si", 0.6667, 0.1667, 0.4503], ["Si", 0.8333, 0.5, 0.4503], ["Si", 0.0, 0.8333, 0.4503], ["Si", 0.0, 0.3333, 0.4503], ["C", 1.0, 0.5, 0.4362], ["C", 0.1667, 0.8333, 0.4362], ["C", 0.0, 0.0, 0.4362], ["C", 0.1667, 0.3333, 0.4362], ["C", 0.3333, 0.6667, 0.4362], ["C", 0.3333, 0.1667, 0.4362], ["C", 0.5, 0.5, 0.4362], ["C", 0.6667, 0.8333, 0.4362], ["C", 0.5, 1.0, 0.4362], ["C", 0.6667, 0.3333, 0.4362], ["C", 0.8333, 0.6667, 0.4362], ["C", 0.8333, 0.1667, 0.4362], ["Si", 1.0, 0.5, 0.3932], ["Si", 0.1667, 0.8333, 0.3932], ["Si", 0.0, 0.0, 0.3932], ["Si", 0.1667, 0.3333, 0.3932], ["Si", 0.3333, 0.6667, 0.3932], ["Si", 0.3333, 0.1667, 0.3932], ["Si", 0.5, 0.5, 0.3932], ["Si", 0.6667, 0.8333, 0.3932], ["Si", 0.5, 1.0, 0.3932], ["Si", 0.6667, 0.3333, 0.3932], ["Si", 0.8333, 0.6667, 0.3932], ["Si", 0.8333, 0.1667, 0.3932], ["C", 0.1667, 0.6667, 0.3789], ["C", 0.3333, 0.0, 0.3789], ["C", 0.1667, 0.1667, 0.3789], ["C", 0.3333, 0.5, 0.3789], ["C", 0.5, 0.8333, 0.3789], ["C", 0.5, 0.3333, 0.3789], ["C", 0.6667, 0.6667, 0.3789], ["C", 0.8333, 0.0, 0.3789], ["C", 0.6667, 0.1667, 0.3789], ["C", 0.8333, 0.5, 0.3789], ["C", 0.0, 0.8333, 0.3789], ["C", 0.0, 0.3333, 0.3789], ["H", 0.1667, 0.6667, 0.3546], ["H", 0.3333, 0.0, 0.3546], ["H", 0.1667, 0.1667, 0.3546], ["H", 0.3333, 0.5, 0.3546], ["H", 0.5, 0.8333, 0.3546], ["H", 0.5, 0.3333, 0.3546], ["H", 0.6667, 0.6667, 0.3546], ["H", 0.8333, 0.0, 0.3546], ["H", 0.6667, 0.1667, 0.3546], ["H", 0.8333, 0.5, 0.3546], ["H", 0.0, 0.8333, 0.3546], ["H", 0.0, 0.3333, 0.3546], ["Si", 0.0016, 0.504, 0.0009], ["Si", 0.1666, 0.8332, 0.9994], ["Si", 0.0029, 0.998, 0.9991], ["Si", 0.1707, 0.3318, 0.998], ["Si", 0.3322, 0.6662, 0.0002], ["Si", 0.3359, 0.1678, 0.0007], ["Si", 0.5023, 0.5017, 0.0003], ["Si", 0.6666, 0.8378, 0.9983], ["Si", 0.5009, 0.0024, 0.0003], ["Si", 0.6699, 0.3357, 0.0005], ["Si", 0.8322, 0.6681, 0.9989], ["Si", 0.8336, 0.1697, 0.9992], ["C", 0.1672, 0.6683, 0.0146], ["C", 0.3332, 0.9996, 0.014], ["C", 0.1669, 0.1658, 0.014], ["C", 0.3344, 0.4996, 0.0136], ["C", 0.5, 0.8342, 0.0138], ["C", 0.5033, 0.3354, 0.0144], ["C", 0.6679, 0.671, 0.0133], ["C", 0.8361, 0.003, 0.0124], ["C", 0.6685, 0.1689, 0.0144], ["C", 0.8345, 0.5032, 0.0143], ["C", 0.9994, 0.8317, 0.0138], ["C", 0.0029, 0.335, 0.0125], ["Si", 0.1666, 0.6671, 0.0572], ["Si", 0.3329, 0.9994, 0.0569], ["Si", 0.1663, 0.1664, 0.0567], ["Si", 0.3333, 0.4995, 0.0567], ["Si", 0.5, 0.8332, 0.0567], ["Si", 0.5007, 0.3336, 0.0571], ["Si", 0.6669, 0.6678, 0.0566], ["Si", 0.8339, 0.0006, 0.0563], ["Si", 0.667, 0.1671, 0.0571], ["Si", 0.8335, 0.5009, 0.0571], ["Si", 0.9997, 0.8326, 0.0568], ["Si", 0.0007, 0.3332, 0.0564], ["C", 0.1667, 0.5, 0.0713], ["C", 0.3333, 0.8333, 0.0713], ["C", 0.1667, 1.0, 0.0713], ["C", 0.3333, 0.3333, 0.0713], ["C", 0.5, 0.6667, 0.0713], ["C", 0.5, 0.1667, 0.0713], ["C", 0.6667, 0.5, 0.0713], ["C", 0.8333, 0.8333, 0.0713], ["C", 0.6667, 1.0, 0.0713], ["C", 0.8333, 0.3333, 0.0713], ["C", 0.0, 0.6667, 0.0713], ["C", 0.0, 0.1667, 0.0713], ["Si", 0.1667, 0.5, 0.1142], ["Si", 0.3333, 0.8333, 0.1142], ["Si", 0.1667, 1.0, 0.1142], ["Si", 0.3333, 0.3333, 0.1142], ["Si", 0.5, 0.6667, 0.1142], ["Si", 0.5, 0.1667, 0.1142], ["Si", 0.6667, 0.5, 0.1142], ["Si", 0.8333, 0.8333, 0.1142], ["Si", 0.6667, 1.0, 0.1142], ["Si", 0.8333, 0.3333, 0.1142], ["Si", 0.0, 0.6667, 0.1142], ["Si", 0.0, 0.1667, 0.1142], ["C", 0.1667, 0.6667, 0.1286], ["C", 0.3333, 0.0, 0.1286], ["C", 0.1667, 0.1667, 0.1286], ["C", 0.3333, 0.5, 0.1286], ["C", 0.5, 0.8333, 0.1286], ["C", 0.5, 0.3333, 0.1286], ["C", 0.6667, 0.6667, 0.1286], ["C", 0.8333, 0.0, 0.1286], ["C", 0.6667, 0.1667, 0.1286], ["C", 0.8333, 0.5, 0.1286], ["C", 0.0, 0.8333, 0.1286], ["C", 0.0, 0.3333, 0.1286], ["Si", 0.1667, 0.6667, 0.1714], ["Si", 0.3333, 0.0, 0.1714], ["Si", 0.1667, 0.1667, 0.1714], ["Si", 0.3333, 0.5, 0.1714], ["Si", 0.5, 0.8333, 0.1714], ["Si", 0.5, 0.3333, 0.1714], ["Si", 0.6667, 0.6667, 0.1714], ["Si", 0.8333, 0.0, 0.1714], ["Si", 0.6667, 0.1667, 0.1714], ["Si", 0.8333, 0.5, 0.1714], ["Si", 0.0, 0.8333, 0.1714], ["Si", 0.0, 0.3333, 0.1714], ["C", 1.0, 0.5, 0.1855], ["C", 0.1667, 0.8333, 0.1855], ["C", 0.0, 0.0, 0.1855], ["C", 0.1667, 0.3333, 0.1855], ["C", 0.3333, 0.6667, 0.1855], ["C", 0.3333, 0.1667, 0.1855], ["C", 0.5, 0.5, 0.1855], ["C", 0.6667, 0.8333, 0.1855], ["C", 0.5, 1.0, 0.1855], ["C", 0.6667, 0.3333, 0.1855], ["C", 0.8333, 0.6667, 0.1855], ["C", 0.8333, 0.1667, 0.1855], ["Si", 1.0, 0.5, 0.2285], ["Si", 0.1667, 0.8333, 0.2285], ["Si", 0.0, 0.0, 0.2285], ["Si", 0.1667, 0.3333, 0.2285], ["Si", 0.3333, 0.6667, 0.2285], ["Si", 0.3333, 0.1667, 0.2285], ["Si", 0.5, 0.5, 0.2285], ["Si", 0.6667, 0.8333, 0.2285], ["Si", 0.5, 1.0, 0.2285], ["Si", 0.6667, 0.3333, 0.2285], ["Si", 0.8333, 0.6667, 0.2285], ["Si", 0.8333, 0.1667, 0.2285], ["C", 0.1667, 0.6667, 0.2428], ["C", 0.3333, 0.0, 0.2428], ["C", 0.1667, 0.1667, 0.2428], ["C", 0.3333, 0.5, 0.2428], ["C", 0.5, 0.8333, 0.2428], ["C", 0.5, 0.3333, 0.2428], ["C", 0.6667, 0.6667, 0.2428], ["C", 0.8333, 0.0, 0.2428], ["C", 0.6667, 0.1667, 0.2428], ["C", 0.8333, 0.5, 0.2428], ["C", 0.0, 0.8333, 0.2428], ["C", 0.0, 0.3333, 0.2428], ["H", 0.1667, 0.6667, 0.2671], ["H", 0.3333, 0.0, 0.2671], ["H", 0.1667, 0.1667, 0.2671], ["H", 0.3333, 0.5, 0.2671], ["H", 0.5, 0.8333, 0.2671], ["H", 0.5, 0.3333, 0.2671], ["H", 0.6667, 0.6667, 0.2671], ["H", 0.8333, 0.0, 0.2671], ["H", 0.6667, 0.1667, 0.2671], ["H", 0.8333, 0.5, 0.2671], ["H", 0.0, 0.8333, 0.2671], ["H", 0.0, 0.3333, 0.2671], ["Hf", 0.4883, 0.4372, 0.8701], ["O", 0.9864, 0.9762, 0.6589], ["O", 0.7953, 0.4699, 0.9132], ["Ta", 0.4559, 0.7622, 0.8786], ["O", 0.5784, 0.3088, 0.8673], ["Hf", 0.0048, 0.8461, 0.688], ["O", 0.6344, 0.6078, 0.9], ["O", 0.1565, 0.8216, 0.9619], ["O", 0.4687, 0.6768, 0.7144], ["O", 0.4844, 0.9706, 0.7705], ["O", 0.6919, 0.3522, 0.9627], ["O", 0.9674, 0.9137, 0.8362], ["O", 0.9748, 0.1515, 0.7213], ["O", 0.0381, 0.4256, 0.9158], ["Ta", 0.8264, 0.9649, 0.7383], ["O", 0.9846, 0.6439, 0.814], ["O", 0.8417, 0.8324, 0.716], ["O", 0.9103, 0.8824, 0.9], ["O", 0.978, 0.6484, 0.7041], ["O", 0.7255, 0.9132, 0.826], ["O", 0.477, 0.5545, 0.78], ["Ta", 0.5211, 0.8418, 0.6861], ["O", 0.6686, 0.3468, 0.6575], ["O", 0.2749, 0.6008, 0.8944], ["O", 0.1712, 0.0078, 0.7125], ["O", 0.6192, 0.0845, 0.8359], ["Hf", 0.6287, 0.9811, 0.9337], ["Ta", 0.7891, 0.52, 0.803], ["Ta", 0.6364, 0.0071, 0.7981], ["O", 0.9664, 0.466, 0.6596], ["Hf", 0.6727, 0.2892, 0.7451], ["O", 0.474, 0.492, 0.6599], ["Ta", 0.053, 0.8877, 0.928], ["O", 0.9102, 0.356, 0.8656], ["O", 0.4317, 0.8431, 0.916], ["Hf", 0.0491, 0.5973, 0.742], ["O", 0.8406, 0.3477, 0.7115], ["Hf", 0.1824, 0.6513, 0.9316], ["O", 0.6668, 0.905, 0.8866], ["Hf", 0.4328, 0.7768, 0.7536], ["O", 0.6543, 0.5446, 0.8313], ["O", 0.355, 0.6722, 0.6603], ["Hf", 0.0257, 0.8474, 0.7958], ["O", 0.3426, 0.1749, 0.9643], ["Hf", 0.9834, 0.3059, 0.6893], ["O", 0.5904, 0.3662, 0.7781], ["Ta", 0.2491, 0.7182, 0.816], ["Ta", 0.6592, 0.5185, 0.9333], ["O", 0.1948, 0.0596, 0.9128], ["O", 0.8177, 0.6617, 0.9607], ["O", 0.8001, 0.7105, 0.7894], ["O", 0.754, 0.1628, 0.7734], ["Hf", 0.6181, 0.6978, 0.8107], ["Ta", 0.7106, 0.2508, 0.8613], ["O", 0.1605, 0.352, 0.6597], ["Ta", 0.846, 0.3489, 0.9342], ["O", 0.0646, 0.7747, 0.7568], ["O", 0.8213, 0.1799, 0.961], ["Hf", 0.3583, 0.0339, 0.6921], ["Ta", 0.1734, 0.168, 0.7432], ["O", 0.283, 0.3117, 0.714], ["O", 0.2184, 0.8743, 0.8111], ["O", 0.17, 0.8532, 0.6608], ["O", 0.5147, 0.0137, 0.9636], ["O", 0.1724, 0.5404, 0.8371], ["O", 0.9939, 0.0031, 0.7656], ["O", 0.3511, 0.1573, 0.6593], ["O", 0.8653, 0.4744, 0.7647], ["O", 0.9812, 0.1555, 0.8691], ["O", 0.6527, 0.8362, 0.6579], ["O", 0.3193, 0.1609, 0.7655], ["O", 0.4888, 0.3495, 0.9153], ["O", 0.9975, 0.508, 0.963], ["O", 0.3744, 0.8557, 0.7132], ["O", 0.0094, 0.9796, 0.9621], ["O", 0.8385, 0.6585, 0.6593], ["O", 0.3728, 0.3332, 0.8286], ["O", 0.6712, 0.9647, 0.7137], ["Ta", 0.8692, 0.961, 0.8648], ["O", 0.761, 0.359, 0.8236], ["O", 0.0869, 0.7472, 0.9092], ["Ta", 0.7998, 0.4831, 0.6857], ["O", 0.2081, 0.313, 0.7725], ["O", 0.4866, 0.9793, 0.66], ["O", 0.5173, 0.1607, 0.718], ["Hf", 0.1137, 0.4018, 0.8737], ["Ta", 0.398, 0.3527, 0.7881], ["O", 0.8466, 0.1676, 0.6587], ["O", 0.2776, 0.3552, 0.8874], ["O", 0.4931, 0.6339, 0.8532], ["Hf", 0.3306, 0.4883, 0.6901], ["O", 0.7179, 0.1831, 0.9073], ["O", 0.3674, 0.8237, 0.8519], ["O", 0.4538, 0.7714, 0.803], ["O", 0.1822, 0.322, 0.961], ["O", 0.3135, 0.6576, 0.9637], ["Hf", 0.2858, 0.2591, 0.9314], ["O", 0.2301, 0.6569, 0.7708], ["O", 0.667, 0.857, 0.9611], ["O", 0.6659, 0.8633, 0.7683], ["O", 0.1461, 0.4877, 0.7117], ["O", 0.5138, 0.5004, 0.963], ["O", 0.6784, 0.4543, 0.7172]]}, "definitions": "The barrier for holes is the channel's valence edge less the insulator's, and that for electrons is the insulator's conduction edge less the channel's. By our own rule, the glass's valence edge passes over one filled level for every 20 anions, which in oxides usually puts it 0.2 to 0.7 eV under the highest, and with nitrogen can put it further. Its conduction edge passes over up to as many empty levels that are spread over fewer than ten atoms.", "notes_on_the_results": {"known_limit": "Against 12 measured cases on GaN and SiC, ten of this method's conduction edges were within about 0.8 eV, as often high as low. MgO's was about 3 eV too low, and that of an oxide of Al and Ti 1.5 eV too high. So a change in the barrier for electrons between insulators was no better than predicting none. "}, "run_times": ["r²SCAN and HSE06 on the channel's crystal (8 atoms): 8 s on 16 vCPUs (Intel Xeon).", "melt, quench and vibrations of the glass with PET-MAD, 6 runs (104 atoms): 1,534 to 1,599 s each on 4 vCPUs (AMD EPYC).", "r²SCAN relaxation of the glass in the DFT code, 6 runs (104 atoms): 231 to 659 s each on 16 vCPUs (AMD EPYC, Intel Xeon).", "levels of the glass in the DFT code, once with HSE06 and twice with dielectric-dependent PBE0, 6 runs (104 atoms): 315 to 992 s each on 16 vCPUs (AMD EPYC, Intel Xeon).", "melt and quench of the insulator on the channel with PET-MAD, 10 runs (271 atoms): 1,010 to 1,576 s each on 16 vCPUs (AMD EPYC).", "r²SCAN relaxation of the stack in the DFT code, 10 runs (367 atoms): 183 to 629 s each on 16 vCPUs (AMD EPYC, Intel Xeon)."]}